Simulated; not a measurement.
{"formula": "BaAgAuSe2", "space_group": "Cmme", "property": "refractive index and optical absorption", "method": {"name": "r²SCAN+rVV10 by independent particles, moved to HSE06's gap, without excitons, local fields, phonons or spin–orbit coupling", "program": "dft", "known_error": "In our tests on 54 crystals with direct gaps over 1.2 eV, it missed the refractive index measured below the gap by 3% on average, while Abbe numbers were about a quarter too high, and absorption near the edge was often only half the measured."}, "notes": ["If p, d or f levels of Au form a band edge, spin–orbit coupling mixes them, which can brighten a weak or forbidden transition, though not one that parity forbids, and can shrink the spread between polarisations.", "The onsets share the error of HSE06's gap. In our tests on 80 compounds of Cu or Ag, HSE06 missed the measured gap by 0.35 eV on average, and was usually too narrow.", "Coordinates of k are in the reciprocal axes of the conventional cell.", "The remaining notes are on the crystal's structure and ground state.", "r²SCAN+rVV10 puts Cu's and Ag's filled d levels too high, so such a compound's gap is typically 0.6 to 1.1 eV too narrow, and can close."], "caution": "Some of these results are doubtful; see the notes after them.", "values": {"refractive_index_at_long_wavelengths": 2.86, "electronic_permittivity": 8.16, "refractive_index_at_589_nm": 3.34, "refractive_index_at_589_nm_by_polarisation": {"along a": 3.16, "along b": 3.79, "along c": 3.01}, "birefringence_at_long_wavelengths": 0.35, "birefringence_at_589_nm": 0.778, "abbe_number": null, "onset_of_direct_absorption_at_1_per_μm_eV": 1.9, "onset_above_band_gap_eV": 0.59, "onset_of_direct_absorption_at_10_per_μm_eV": 2.66, "direct_absorption_at_589_nm_per_μm": 4.2, "efficiency_of_an_ideal_solar_cell_0.5_μm_thick_by_direct_absorption_percent": 21.7}, "structure": {"cell": {"a": 6.044, "b": 14.517, "c": 5.725}, "sites": [["Ag", "4a", 0.25, 0, 0], ["Ba", "4g", 0, 0.25, 0.2568], ["Au", "4d", 0, 0, 0.5], ["Se", "8m", 0, 0.134, 0.7598]], "relaxed_in": "r²SCAN+rVV10", "starting_structure": "a calculated one from the Alexandria database"}, "ground_state": {"method": "r²SCAN+rVV10", "program": "dft", "energy_above_hull_meV_per_atom": 20, "magnetic_order": "none"}, "notes_on_the_results": {"notes": ["Every transition is moved up by 0.42 eV, which makes the least direct gap 1.45 eV, as in HSE06. The band gap in HSE06 is 1.32 eV, and without phonons nothing is absorbed between the two.", "The transition across r²SCAN+rVV10's least direct gap, at the zone-boundary point k = (0, 0, 0.5), is weak: its Kane energy 2|p|²/m is 0.73 eV, as a mean over polarisations (0.00 along a, 2.2 along b and 0.00 along c). The first transition at that point whose mean Kane energy is 1 eV or more lies 1.53 eV higher.", "Direct absorption that is under 1 per μm, but can still matter in a thick piece, begins at the least direct gap of 1.45 eV.", "Some polarisation reaches 1 per μm at 1.47 eV, and at 2.48 eV all of them do, a spread of 1.01 eV. By axis, it is first reached at 2.05 eV along a, 1.47 eV along b and 2.48 eV along c.", "Up to 8 eV, the mean ε₂, smoothed, has peaks of 11 at 3.6 eV and 10 at 5.2 eV.", "Light of 589 nm lies above the direct gap, so the index there is the real part of a complex one, which we haven't tested and which can change fast with the wavelength. The mean index rises by 0.2450 from 656 to 486 nm, for an Abbe number of 9.5, which doesn't count, since the crystal absorbs at or near those wavelengths.", "Sunlight (AM1.5G) offers 35.5 mA/cm² above the band gap of 1.32 eV, of which a film 500 nm thick on a mirror, with no reflection at its front, absorbs 23.4 by direct transitions. With only the radiative loss of a perfect absorber with that gap, a film's efficiency would be 21.7%.", "Spin–orbit coupling, which is left out, narrows the least direct gap by 0.07 eV, and may move the onsets by as much."]}, "run_times": {"this_property": ["HSE06 single point with band energies (10 atoms, 75 k-points, bands at 7 k-points): 50 s on 16 vCPUs (AMD EPYC).", "HSE06 single point (10 atoms, 75 k-points): 91 s on 16 vCPUs (AMD EPYC).", "r²SCAN+rVV10 single point with independent-particle optics, 2 runs (10 atoms, 144 k-points): 31 s (1 k-point for the optics, 26 empty bands) and 9.9 min (57 empty bands) on 4 vCPUs (AMD EPYC).", "Together these used 79 vCPU-minutes."]}}